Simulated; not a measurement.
{"formula": "Y5Pt2In4", "space_group": "Pbam", "property": "core-level shift in X-ray photoemission", "of": {"line": "Y 3d", "reference": "yttrium, in space group 194"}, "method": {"name": "r²SCAN without spin–orbit coupling, with a core electron lifted to the Fermi level on one atom in a supercell of 88 atoms, and the valence electrons relaxed (ΔSCF). Our own script subtracts the reference crystal's result", "program": "VASP 6.6.1", "known_error": "In our tests on 43 lines of metals it missed the measured shifts by 0.3 eV on average, and Pd's and Pt's in intermetallics were about 0.6 too high."}, "notes": ["The sites of Y are numbered as the structure lists them, and a value without a site is the mean over its atoms.", "A positive shift is a higher binding energy than the reference's. The initial-state part is from the level's depth in the ground state, and the screening part is positive where the hole is screened less well than in the reference. Satellites, vibrations and surfaces are left out.", "The level's depth is from the crystal's own cell, and the screening part from two runs of the supercell with the same settings, with the hole and without. There the hole's atom is a species of its own, and the others may have softer PAW files.", "The reference was calculated at its measured structure."], "values": {"binding_energy_from_the_fermi_level_eV": 156.13, "binding_energy_shift_eV": 0.33, "initial_state_part_eV": 0.15, "screening_part_eV": 0.18, "binding_energy_from_the_fermi_level_by_site_eV": {"Y1": 156.07, "Y2": 156.01, "Y3": 156.28}, "binding_energy_shift_by_site_eV": {"Y1": 0.27, "Y2": 0.21, "Y3": 0.48}, "initial_state_part_by_site_eV": {"Y1": 0.38, "Y2": 0.05, "Y3": 0.15}, "screening_part_by_site_eV": {"Y1": -0.11, "Y2": 0.16, "Y3": 0.33}, "counted_from": "the Fermi level", "reference_counted_from": "the Fermi level"}, "structure": {"cell": {"a": 8.072, "b": 18.184, "c": 3.658}, "sites": [["Y", "2a", 0, 0, 0], ["Y", "4g", 0.1149, 0.4155, 0], ["Y", "4g", 0.2418, 0.2209, 0], ["Pt", "4h", 0.0236, 0.3039, 0.5], ["In", "4h", 0.0762, 0.851, 0.5], ["In", "4h", 0.2105, 0.5681, 0.5]], "relaxed_in": "r²SCAN", "starting_structure": "a calculated one from the Materials Cloud three-dimensional crystals database, as copied in the data set Massive Atomic Diversity"}, "ground_state": {"method": "r²SCAN", "program": "our DFT code", "energy_above_hull_meV_per_atom": 0, "magnetic_order": "none"}, "run_times": {"this_property": ["VASP, r²SCAN ground state with its core levels, 2 runs: 54 s (2 atoms, 3,888 k-points) and 2.7 h (22 atoms, 180 k-points) on 16 vCPUs.", "VASP, r²SCAN ΔSCF core-level binding energy from a ground state and a core-hole run, 4 runs: from 9.4 min (36 atoms, 3×3×3 k-mesh) to 44 min (88 atoms, 16 k-points) on 16 vCPUs, summing to 2.1 h.", "Together these used 78 vCPU-hours.", "Its runs, timed or not, include those on its reference."]}}